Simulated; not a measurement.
{"material": "amorphous B₂O₃ on 4H-SiC", "family": "amorphous insulators on GaN and silicon carbide", "design": {"channel": "4H-SiC", "host": "B", "guest": null, "share": 0.1, "nitrogen": 0}, "what": "one cell of amorphous B₂O₃", "formula": "B52O78", "method": "Quenched from the melt with the learned potential PET-MAD, which also gave the vibrations, and relaxed with its cell in r²SCAN (our DFT code). The gap with vibrations is from one snapshot, so its difference from the gap at rest is noisy. A gap is at Γ. It passes over one filled level for every 20 anions, and up to as many empty ones that are spread over fewer than ten atoms. The optical permittivity is from r²SCAN in VASP.", "check_against_measurements": {"summary": "Barriers for holes were compared with 18 photoemission values from three groups, mostly of simple oxides on GaN. A change of insulator within one group's values was 0.63 eV off, against 1.03 eV for predicting no change, but among the metal oxides alone it was hardly better than predicting no change. Barriers for electrons failed the same check (1.6 eV off, no better than no change), and oxynitrides, the interface's own dipole and the other properties are unchecked.", "properties": {"barrier for holes": {"bar": "missed, with an error in a change of 0.63 eV, where 0.5 was allowed and predicting no change gives 1.03", "least_change_taken_as_resolved": "0.65 eV"}}, "failed": {"barrier for electrons": "an error in a change of 1.63 eV, against a bar of 0.50 and 1.60 for predicting no change"}}, "known_limit": "Against 12 measured cases on GaN and SiC, ten of this method's conduction edges were within about 0.8 eV, as often high as low. MgO's was about 3 eV too low, and that of an oxide of Al and Ti 1.5 eV too high. So a change in the barrier for electrons between insulators was no better than predicting none.", "caveats": ["By our own rule, a cell is partly crystallised if its cations' strongest Bragg peak is over half a perfect crystal's. Glassy ones have 0.15 to 0.4 of it, and some lie between.", "The hybrid's gaps of these glasses can miss those of real films by about 2 eV either way. Silica's is 9.9 eV against a measured 8.9 (Afanas'ev and Stesmans, 2000), and MgO's barriers on GaN are 2.3 eV for holes and 0.1 for electrons, against a measured 1.2 and 2.8 (Supardan and colleagues, 2019)."], "quench_ps": 13.8, "partly_crystallised": false, "density_g_cm3": 1.664, "optical_permittivity_zz": 2.069, "gap_ev": {"r2scan": 6.51, "hse06": 7.579, "dielectric_dependent_pbe0": 10.674, "dielectric_dependent_pbe0_with_vibrations": 10.037}, "cations": {"B": {"anions_around": 2.962, "median_bond_angstrom": 1.365}}, "largest_force_left_ev_angstrom": 0.242, "structure_from_learned_potential": {"lattice_angstrom": [[12.516, 0.0, 0.0], [0.0, 12.516, 0.0], [0.0, 0.0, 12.516]], "sites_fractional": [["O", 0.7813, 0.8195, 0.2246], ["O", 0.0637, 0.2217, 0.1516], ["B", 0.378, 0.8076, 0.8333], ["O", 0.6882, 0.2067, 0.9192], ["O", 0.163, 0.7037, 0.9065], ["B", 0.6785, 0.8444, 0.1978], ["O", 0.7724, 0.8492, 0.5586], ["O", 0.8731, 0.2151, 0.871], ["O", 0.7753, 0.0403, 0.5429], ["B", 0.0508, 0.8283, 0.4742], ["O", 0.6457, 0.601, 0.1625], ["B", 0.8748, 0.814, 0.5673], ["O", 0.0639, 0.2206, 0.3395], ["B", 0.1146, 0.424, 0.2218], ["O", 0.1664, 0.9493, 0.8695], ["B", 0.5802, 0.7241, 0.5348], ["O", 0.8981, 0.897, 0.0942], ["B", 0.9701, 0.0126, 0.7336], ["B", 0.1921, 0.9961, 0.2188], ["O", 0.5724, 0.0656, 0.9704], ["B", 0.6587, 0.1018, 0.9122], ["B", 0.4591, 0.4865, 0.0682], ["B", 0.6874, 0.6014, 0.0612], ["B", 0.8166, 0.1006, 0.3065], ["O", 0.2928, 0.9649, 0.1943], ["O", 0.0198, 0.797, 0.9895], ["B", 0.5825, 0.5299, 0.216], ["O", 0.9063, 0.7561, 0.6545], ["O", 0.2837, 0.6095, 0.02], ["B", 0.625, 0.4323, 0.3886], ["B", 0.2466, 0.9946, 0.5894], ["O", 0.9745, 0.3402, 0.4583], ["O", 0.9642, 0.8116, 0.2526], ["O", 0.0395, 0.4491, 0.6583], ["O", 0.735, 0.5096, 0.022], ["O", 0.4794, 0.79, 0.7992], ["O", 0.5413, 0.7768, 0.6213], ["O", 0.7056, 0.0299, 0.8457], ["B", 0.2686, 0.6225, 0.6217], ["B", 0.2821, 0.5019, 0.9976], ["B", 0.0324, 0.32, 0.3699], ["B", 0.2613, 0.691, 0.9511], ["O", 0.7817, 0.3717, 0.9064], ["B", 0.8684, 0.0903, 0.5656], ["O", 0.0243, 0.2574, 0.9737], ["B", 0.387, 0.0185, 0.1836], ["B", 0.4392, 0.5405, 0.713], ["O", 0.2067, 0.0034, 0.6909], ["O", 0.9428, 0.8361, 0.4849], ["O", 0.4954, 0.4798, 0.171], ["O", 0.6451, 0.8542, 0.0938], ["O", 0.457, 0.5297, 0.8203], ["O", 0.6052, 0.8641, 0.276], ["O", 0.2099, 0.4249, 0.7375], ["B", 0.5406, 0.516, 0.887], ["B", 0.9694, 0.2678, 0.8806], ["O", 0.8737, 0.0212, 0.3034], ["O", 0.1652, 0.4431, 0.1407], ["O", 0.5998, 0.5141, 0.3225], ["O", 0.7016, 0.6934, 0.0042], ["O", 0.345, 0.7545, 0.9218], ["O", 0.2474, 0.2874, 0.8563], ["B", 0.6161, 0.857, 0.3851], ["O", 0.5814, 0.7677, 0.4346], ["B", 0.5329, 0.0642, 0.0705], ["B", 0.0999, 0.1783, 0.245], ["B", 0.6669, 0.9273, 0.8342], ["O", 0.5703, 0.1896, 0.3281], ["B", 0.5469, 0.823, 0.7191], ["B", 0.2583, 0.2113, 0.9312], ["O", 0.9504, 0.9078, 0.7605], ["B", 0.992, 0.3612, 0.7009], ["O", 0.6123, 0.6199, 0.54], ["O", 0.6784, 0.3445, 0.3496], ["O", 0.6586, 0.9427, 0.4385], ["O", 0.3485, 0.5928, 0.6883], ["O", 0.7602, 0.1871, 0.3011], ["O", 0.3401, 0.1371, 0.9147], ["O", 0.2847, 0.7166, 0.5676], ["O", 0.439, 0.0105, 0.088], ["B", 0.7182, 0.4565, 0.9291], ["O", 0.1865, 0.2757, 0.5434], ["B", 0.0958, 0.2256, 0.0469], ["B", 0.0552, 0.864, 0.2789], ["B", 0.2251, 0.8053, 0.5554], ["B", 0.8814, 0.8455, 0.1897], ["O", 0.9406, 0.0592, 0.6409], ["O", 0.3647, 0.4409, 0.038], ["O", 0.9274, 0.2985, 0.6396], ["O", 0.0991, 0.8507, 0.379], ["O", 0.1725, 0.0983, 0.2504], ["B", 0.2296, 0.9428, 0.7799], ["B", 0.7792, 0.2631, 0.897], ["O", 0.2761, 0.9017, 0.5434], ["B", 0.2182, 0.1836, 0.5383], ["O", 0.214, 0.4648, 0.9208], ["O", 0.1096, 0.9247, 0.2066], ["B", 0.7361, 0.9431, 0.5146], ["O", 0.6398, 0.4843, 0.856], ["O", 0.3161, 0.878, 0.7755], ["O", 0.8913, 0.1772, 0.5032], ["B", 0.5728, 0.5205, 0.5578], ["B", 0.5278, 0.127, 0.25], ["O", 0.5249, 0.5339, 0.9945], ["B", 0.0705, 0.0012, 0.8849], ["O", 0.1759, 0.5674, 0.6141], ["O", 0.5047, 0.4964, 0.6389], ["B", 0.2197, 0.3925, 0.8403], ["O", 0.0099, 0.7351, 0.8088], ["O", 0.621, 0.9004, 0.7388], ["B", 0.9556, 0.7994, 0.7408], ["O", 0.0303, 0.0682, 0.8064], ["B", 0.6762, 0.7998, 0.0043], ["O", 0.252, 0.0856, 0.527], ["B", 0.0655, 0.7491, 0.9026], ["O", 0.581, 0.1179, 0.1538], ["B", 0.98, 0.8933, 0.0222], ["O", 0.6825, 0.8498, 0.9085], ["O", 0.0611, 0.4096, 0.3099], ["B", 0.4015, 0.1287, 0.8298], ["B", 0.9337, 0.2727, 0.5337], ["O", 0.4569, 0.1146, 0.7509], ["O", 0.0099, 0.3363, 0.806], ["O", 0.1975, 0.1932, 0.0195], ["B", 0.6667, 0.2404, 0.3281], ["O", 0.6053, 0.4367, 0.4952], ["O", 0.4308, 0.0783, 0.2652], ["O", 0.1147, 0.8032, 0.5594], ["O", 0.0143, 0.9875, 0.9769], ["B", 0.1426, 0.4804, 0.6724]]}, "structure_after_r2scan": {"lattice_angstrom": [[12.207, -0.029, -0.066], [-0.029, 12.018, 0.311], [-0.066, 0.311, 12.323]], "sites_fractional": [["O", 0.7615, 0.816, 0.2299], ["O", 0.1407, 0.3038, 0.1563], ["B", 0.3801, 0.8135, 0.8408], ["O", 0.6999, 0.1882, 0.9205], ["O", 0.1479, 0.7294, 0.8613], ["B", 0.6594, 0.8237, 0.1834], ["O", 0.7485, 0.8399, 0.5196], ["O", 0.8922, 0.2039, 0.8948], ["O", 0.7594, 0.0394, 0.4859], ["B", 0.0451, 0.8446, 0.4715], ["O", 0.6567, 0.6004, 0.1851], ["B", 0.8537, 0.8092, 0.5437], ["O", 0.0926, 0.2074, 0.3253], ["B", 0.125, 0.4084, 0.2067], ["O", 0.1707, 0.976, 0.8828], ["B", 0.5499, 0.7265, 0.5322], ["O", 0.8787, 0.8562, 0.0804], ["B", 0.9437, 0.9769, 0.7215], ["B", 0.1774, 0.9958, 0.1846], ["O", 0.5804, 0.0355, 0.9502], ["B", 0.6755, 0.0798, 0.9059], ["B", 0.4377, 0.5222, 0.1066], ["B", 0.6969, 0.5788, 0.0856], ["B", 0.8131, 0.1098, 0.2674], ["O", 0.2795, 0.9554, 0.1727], ["O", 0.9849, 0.7546, 0.9631], ["B", 0.5806, 0.5435, 0.2478], ["O", 0.8742, 0.7339, 0.6286], ["O", 0.2028, 0.6393, 0.0253], ["B", 0.6274, 0.4221, 0.4204], ["B", 0.2673, 0.0423, 0.6099], ["O", 0.0245, 0.3124, 0.4692], ["O", 0.95, 0.805, 0.2581], ["O", 0.0656, 0.4307, 0.6586], ["O", 0.7207, 0.4719, 0.0601], ["O", 0.4784, 0.7851, 0.7997], ["O", 0.5271, 0.795, 0.6126], ["O", 0.7344, 0.0106, 0.8457], ["B", 0.2715, 0.6446, 0.6425], ["B", 0.2289, 0.5464, 0.0865], ["B", 0.0639, 0.3068, 0.3683], ["B", 0.2297, 0.7041, 0.9354], ["O", 0.7882, 0.3618, 0.9262], ["B", 0.8487, 0.0718, 0.5447], ["O", 0.0545, 0.2337, 0.9937], ["B", 0.3776, 0.0083, 0.1583], ["B", 0.4409, 0.5322, 0.7343], ["O", 0.2363, 0.0558, 0.7149], ["O", 0.934, 0.852, 0.478], ["O", 0.4757, 0.525, 0.2113], ["O", 0.6417, 0.8267, 0.0734], ["O", 0.4399, 0.525, 0.8463], ["O", 0.5705, 0.8343, 0.2487], ["O", 0.1784, 0.4974, 0.8024], ["B", 0.5227, 0.5034, 0.9186], ["B", 0.9941, 0.2511, 0.9015], ["O", 0.8735, 0.0316, 0.2515], ["O", 0.1508, 0.5061, 0.159], ["O", 0.6065, 0.5106, 0.3511], ["O", 0.726, 0.6616, 0.0115], ["O", 0.3333, 0.7424, 0.9175], ["O", 0.2733, 0.3285, 0.8388], ["B", 0.5779, 0.8428, 0.3597], ["O", 0.5337, 0.7612, 0.4248], ["B", 0.5323, 0.0446, 0.0476], ["B", 0.1301, 0.2015, 0.2223], ["B", 0.6891, 0.907, 0.8285], ["O", 0.5602, 0.1925, 0.2969], ["B", 0.5444, 0.824, 0.7161], ["B", 0.3038, 0.2472, 0.9142], ["O", 0.9461, 0.8654, 0.7513], ["B", 0.0223, 0.3365, 0.7071], ["O", 0.5864, 0.6205, 0.5497], ["O", 0.669, 0.326, 0.3825], ["O", 0.628, 0.9363, 0.3976], ["O", 0.3622, 0.591, 0.6799], ["O", 0.756, 0.1987, 0.279], ["O", 0.3933, 0.181, 0.8912], ["O", 0.2851, 0.7555, 0.6119], ["O", 0.433, 0.9936, 0.0644], ["B", 0.7079, 0.4301, 0.9597], ["O", 0.3142, 0.3408, 0.576], ["B", 0.1529, 0.2906, 0.0205], ["B", 0.0427, 0.8648, 0.273], ["B", 0.2186, 0.8402, 0.5783], ["B", 0.8647, 0.8292, 0.1878], ["O", 0.8793, 0.0144, 0.6376], ["O", 0.3305, 0.499, 0.0895], ["O", 0.9658, 0.2614, 0.648], ["O", 0.0945, 0.8614, 0.3733], ["O", 0.1625, 0.109, 0.1798], ["B", 0.2459, 0.9791, 0.8014], ["B", 0.7937, 0.2507, 0.9114], ["O", 0.264, 0.9443, 0.562], ["B", 0.3093, 0.2405, 0.5666], ["O", 0.1598, 0.4014, 0.974], ["O", 0.0903, 0.9252, 0.19], ["B", 0.7128, 0.938, 0.4697], ["O", 0.6192, 0.4539, 0.8927], ["O", 0.3349, 0.9121, 0.8022], ["O", 0.9039, 0.1614, 0.4996], ["B", 0.5725, 0.5129, 0.5853], ["B", 0.5223, 0.122, 0.2217], ["O", 0.5115, 0.532, 0.0245], ["B", 0.0592, 0.9896, 0.8741], ["O", 0.1731, 0.5924, 0.6316], ["O", 0.5227, 0.4836, 0.6807], ["B", 0.1989, 0.4077, 0.8705], ["O", 0.9767, 0.6786, 0.788], ["O", 0.6294, 0.8944, 0.7361], ["B", 0.9307, 0.758, 0.7196], ["O", 0.0121, 0.0403, 0.7813], ["B", 0.6952, 0.7706, 0.9962], ["O", 0.2959, 0.1354, 0.5459], ["B", 0.0367, 0.7205, 0.8732], ["O", 0.5803, 0.1044, 0.1289], ["B", 0.9568, 0.8548, 0.0017], ["O", 0.7118, 0.8164, 0.8947], ["O", 0.0808, 0.4037, 0.3074], ["B", 0.4411, 0.1681, 0.798], ["B", 0.9657, 0.2448, 0.5395], ["O", 0.4847, 0.1496, 0.7126], ["O", 0.0379, 0.3144, 0.8161], ["O", 0.2514, 0.2275, 0.0085], ["B", 0.6589, 0.2388, 0.3204], ["O", 0.6142, 0.4274, 0.529], ["O", 0.4211, 0.0738, 0.2368], ["O", 0.1078, 0.8269, 0.5629], ["O", 0.9949, 0.9536, 0.9579], ["B", 0.1396, 0.5047, 0.6981]]}, "run_times": ["r²SCAN and HSE06 on the channel's crystal in our DFT code (8 atoms): 8 s on 16 vCPUs (Intel Xeon).", "melt, quench and vibrations of the glass with PET-MAD, 6 runs (130 atoms): 1,594 to 1,760 s each on 4 vCPUs (Intel Xeon).", "r²SCAN relaxation of the glass in our DFT code, 6 runs (130 atoms): 505 to 1,236 s each on 16 vCPUs (AMD EPYC, Intel Xeon).", "levels of the glass in our DFT code, once with HSE06 and twice with dielectric-dependent PBE0, 6 runs (130 atoms): 222 to 370 s each on 16 vCPUs (AMD EPYC, Intel Xeon).", "melt and quench of the insulator on the channel with PET-MAD, 10 runs (305 atoms): 872 to 2,175 s each on 16 vCPUs (AMD EPYC, Intel Xeon).", "r²SCAN relaxation of the stack in our DFT code, 10 runs (401 atoms): 221 to 956 s each on 16 vCPUs (AMD EPYC, Intel Xeon)."]}